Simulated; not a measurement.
{"material": "amorphous Sb₃₅Ge₂₅Se₄₀", "family": "selector and phase-change alloys", "design": {"base": "Ge", "second": "Sb", "second_percent": 35, "third": "Se", "third_percent": 40, "fourth": null, "fourth_percent": 0}, "nominal_atomic_percent": {"Ge": 25.0, "Sb": 35.0, "Se": 40.0}, "method": "One cell of this glass, which learned potentials quenched from the melt and DFT then relaxed. One cell's values scatter about the glass's. The melts were cooled under a load, which was chosen to bring six trial glasses near their measured densities. So fast a quench leaves more disorder than a real glass has, and the composition may really crystallise or unmix. VASP then calculated the cells in r²SCAN+rVV10 at one k-point, without spin. A learned potential proposes how the ions follow a strain or a field, and directions in which it slides are pinned. That can leave one cell's modulus a fifth too high. The moduli are Voigt's averages, an upper bound. Neighbours are counted within 0.4 Å of the sum of their covalent radii but not across four-membered rings, and their means are over the atoms. The mean bond length averages each kind of bond's median. The formation energy is from the elements' crystals and molecules, with no correction. The electrons' responses are plain r²SCAN's. The spectrum is of independent electrons on a finer mesh, with the empty bands raised by HSE06's shift. Tauc's line is fitted where α is 100,000 to 400,000 per cm. The index is at 1550 nm, from that spectrum alone. The index leaves out the defects' absorption, below the Tauc gap or under 0.25 eV in r²SCAN. A nearly gapless cell's index can be a fifth from the others'.", "check_against_measurements": {"summary": "Against measurements on chalcogenide films and glasses, this method's mean error, and its root-mean-square error in a change, were: density 3% low and 4% (32 cases, and 1 with no value); Young's modulus 14% low and 20% (32 cases); index 7% high and 11% (18 cases); dielectric constant κ 4% high and 24% (8 cases, and 2 with no value); Tauc gap 22% low and 29% (27 cases). Over amorphous materials of all sorts, they were 1% high and 2% for 50 bond lengths, and 1% high and 13% for 53 coordination numbers. Between like materials the Tauc gap did no better than predicting no change. There were too few cases to judge dielectric constant κ. No formation energy or thermal conductivity was compared.", "properties": {"density": {"bar": "met", "least_change_taken_as_resolved": "10%"}, "Young's modulus": {"bar": "missed, with an error in a change of 20%, against a bar of 13% and 44% for predicting no change", "least_change_taken_as_resolved": "22%"}, "refractive index": {"bar": "missed, with an error in a change of 11%, against a bar of 3.5% and 22% for predicting no change", "least_change_taken_as_resolved": "13%"}, "mean bond length": {"bar": "missed, with an error in a change of 2.7% among films, against a bar of 2% and 22% for predicting no change", "least_change_taken_as_resolved": "4%"}, "mean coordination number": {"bar": "missed, with an error in a change of 13% (15% among films), against a bar of 10% and 69% for predicting no change", "least_change_taken_as_resolved": "17%"}}, "failed": {"Tauc gap, between like materials": "an error in a change of 29%, against a bar of 9% and 24% for predicting no change"}}, "atoms_in_the_cell": {"Ge": 24, "Sb": 34, "Se": 39}, "density_g_per_cm3": 5.287, "youngs_modulus_gpa": 30.169, "mean_coordination": 2.866, "mean_bond_length_angstrom": 2.605, "formation_energy_ev_per_atom": -0.075, "refractive_index": 4.172, "tauc_gap_ev": 0.65, "bulk_modulus_gpa": 20.226, "shear_modulus_gpa": 12.054, "hse06_gap_between_levels_at_gamma_ev": 0.871, "failures": ["It gave no response to a field. The electrons didn't reach self-consistency."], "structure_from_the_learned_potential": {"cubic_cell_side_angstrom": 14.121, "positions_angstrom": {"Ge": [[4.955, 6.974, 4.525], [9.492, 6.091, 0.956], [7.45, 4.998, 1.797], [13.335, 1.232, 9.936], [0.117, 1.085, 6.431], [12.963, 9.94, 8.486], [11.938, 1.933, 6.622], [7.34, 13.532, 4.231], [5.012, 1.126, 0.968], [9.836, 4.022, 11.977], [5.076, 0.851, 11.362], [6.726, 10.095, 4.02], [8.475, 1.191, 1.77], [5.982, 6.915, 2.271], [8.947, 10.729, 7.066], [2.099, 2.696, 2.069], [9.682, 11.422, 10.224], [7.581, 12.593, 9.716], [4.292, 12.301, 6.268], [12.406, 7.248, 3.091], [4.76, 1.567, 7.736], [7.863, 8.851, 8.404], [2.465, 6.09, 2.292], [1.123, 11.054, 8.168]], "Sb": [[10.148, 8.448, 13.896], [6.097, 9.02, 12.1], [13.498, 9.45, 11.087], [1.475, 7.581, 10.43], [0.78, 6.867, 6.451], [0.548, 13.507, 4.422], [12.267, 7.122, 12.385], [6.15, 5.434, 10.27], [11.5, 7.983, 7.422], [13.018, 5.715, 8.338], [0.836, 9.952, 1.946], [0.15, 4.512, 4.606], [10.535, 2.438, 2.898], [11.501, 12.234, 1.567], [5.493, 11.669, 11.104], [7.464, 1.81, 7.665], [5.745, 4.953, 6.147], [14.034, 5.859, 1.269], [8.625, 4.286, 4.103], [5.354, 9.38, 9.363], [10.82, 0.193, 12.296], [8.127, 6.468, 6.947], [11.744, 4.493, 6.019], [11.977, 12.457, 4.469], [2.828, 12.601, 13.904], [8.382, 4.31, 8.884], [3.199, 8.889, 12.647], [0.715, 1.685, 13.204], [2.94, 3.298, 8.774], [11.208, 11.939, 8.079], [10.248, 0.551, 5.121], [6.156, 3.664, 13.946], [13.162, 8.748, 5.195], [2.441, 8.688, 7.987]], "Se": [[7.865, 0.858, 10.074], [9.005, 10.519, 4.68], [9.311, 9.06, 10.348], [11.272, 1.754, 8.9], [7.688, 5.422, 12.504], [7.953, 1.744, 13.636], [4.583, 3.421, 10.98], [13.98, 11.924, 0.62], [4.133, 0.595, 5.654], [6.465, 1.55, 3.089], [11.466, 9.153, 1.917], [4.354, 13.878, 9.204], [10.648, 5.994, 10.706], [5.432, 13.003, 0.093], [7.335, 12.513, 7.333], [3.447, 4.152, 3.373], [13.952, 2.518, 2.749], [2.495, 11.182, 11.675], [1.585, 2.936, 6.077], [10.044, 6.461, 3.356], [3.299, 10.337, 1.258], [0.454, 8.101, 0.082], [8.492, 12.957, 2.043], [2.287, 3.617, 14.01], [10.047, 11.848, 12.559], [6.958, 9.074, 1.883], [5.294, 12.023, 3.82], [0.907, 0.335, 8.529], [11.687, 0.568, 0.611], [13.091, 13.466, 11.335], [1.707, 11.507, 5.706], [13.844, 3.137, 11.27], [2.731, 7.742, 4.021], [2.483, 0.511, 11.745], [2.967, 0.526, 2.206], [4.229, 6.601, 0.665], [5.705, 8.876, 5.757], [3.943, 5.572, 7.934], [10.933, 4.377, 0.161]]}}, "structure_relaxed_by_dft": {"cubic_cell_side_angstrom": 14.119, "positions_angstrom": {"Ge": [[4.908, 7.001, 4.495], [9.535, 5.991, 0.868], [7.471, 5.014, 1.825], [13.299, 1.356, 9.915], [0.139, 1.192, 6.358], [13.041, 9.952, 8.476], [11.951, 2.042, 6.534], [7.237, 13.616, 4.377], [4.986, 1.063, 0.963], [9.72, 3.944, 11.928], [5.102, 0.774, 11.367], [6.718, 10.117, 4.035], [8.408, 1.242, 1.822], [6.014, 6.96, 2.26], [9.002, 10.795, 7.064], [2.089, 2.62, 2.123], [9.808, 11.517, 10.256], [7.664, 12.64, 9.821], [4.234, 12.221, 6.238], [12.458, 7.103, 3.073], [4.714, 1.509, 7.724], [7.901, 8.929, 8.393], [2.509, 6.029, 2.149], [1.192, 11.09, 8.133]], "Sb": [[10.284, 8.299, 13.771], [6.114, 9.014, 12.04], [13.507, 9.411, 11.103], [1.548, 7.593, 10.405], [0.781, 6.897, 6.497], [0.549, 13.573, 4.357], [12.371, 6.927, 12.273], [5.981, 5.477, 10.307], [11.469, 7.978, 7.532], [13.059, 5.716, 8.41], [0.764, 9.821, 1.951], [0.277, 4.714, 4.59], [10.551, 2.431, 2.872], [11.407, 12.12, 1.652], [5.56, 11.713, 11.196], [7.424, 1.837, 7.681], [5.724, 4.964, 6.103], [14.036, 5.718, 1.139], [8.728, 4.329, 4.121], [5.389, 9.503, 9.307], [10.814, 0.17, 12.417], [8.094, 6.522, 6.884], [11.864, 4.634, 6.001], [11.985, 12.493, 4.56], [2.76, 12.536, 13.957], [8.255, 4.425, 8.864], [3.185, 8.876, 12.569], [0.692, 1.641, 13.159], [2.906, 3.238, 8.763], [11.291, 11.987, 8.052], [10.223, 0.596, 5.119], [6.077, 3.708, 14.014], [13.053, 8.678, 5.223], [2.527, 8.718, 7.975]], "Se": [[7.792, 0.961, 10.129], [9.008, 10.505, 4.669], [9.355, 9.143, 10.346], [11.268, 1.891, 8.831], [7.592, 5.389, 12.54], [7.864, 1.719, 13.676], [4.567, 3.365, 10.996], [13.878, 11.819, 0.685], [4.089, 0.543, 5.633], [6.418, 1.605, 3.161], [11.503, 9.007, 1.85], [4.361, 13.842, 9.208], [10.525, 5.954, 10.693], [5.377, 12.905, 0.169], [7.404, 12.588, 7.426], [3.526, 4.14, 3.287], [13.956, 2.474, 2.812], [2.451, 11.206, 11.665], [1.66, 3.035, 6.053], [10.031, 6.51, 3.284], [3.203, 10.368, 1.34], [0.488, 7.988, 0.003], [8.509, 13.031, 2.22], [2.287, 3.536, 14.041], [10.242, 11.766, 12.635], [6.913, 9.15, 1.857], [5.265, 12.017, 3.825], [0.823, 0.394, 8.48], [11.73, 0.44, 0.734], [13.074, 13.568, 11.326], [1.715, 11.498, 5.611], [13.781, 3.22, 11.314], [2.69, 7.687, 3.893], [2.448, 0.524, 11.673], [2.971, 0.455, 2.254], [4.343, 6.577, 0.562], [5.665, 8.894, 5.761], [3.99, 5.52, 7.965], [10.925, 4.22, 0.081]]}}, "run_times": ["melt and quench on a learned NEP in LAMMPS, and an anneal on PET-MAD-S 1.6, 6 runs (97 to 103 atoms): 1,069 to 1,158 s each on 4 vCPUs (AMD EPYC).", "r²SCAN+rVV10 relaxation in VASP, 6 runs (97 to 103 atoms): 406 to 969 s each on 16 vCPUs (AMD EPYC, Intel Xeon).", "r²SCAN response to a field in VASP, with no result, 2 runs: 145 to 5,416 s each on 16 vCPUs (Intel Xeon).", "r²SCAN+rVV10 elastic constants in VASP, 6 runs (97 to 103 atoms): 554 to 1,429 s each on 16 vCPUs (AMD EPYC, Intel Xeon).", "HSE06 levels in VASP, 4 runs (97 to 103 atoms): 136 to 205 s each on 16 vCPUs (AMD EPYC, Intel Xeon).", "r²SCAN optical spectrum in VASP, 4 runs (97 to 103 atoms): 341 to 523 s each on 16 vCPUs (AMD EPYC, Intel Xeon).", "r²SCAN response to a field in VASP, 2 runs (103 atoms): 1,503 to 2,005 s each on 16 vCPUs (AMD EPYC).", "r²SCAN+rVV10 force constants in VASP, 2 runs (103 atoms): 646 to 710 s each on 16 vCPUs (AMD EPYC)."]}